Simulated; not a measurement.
{"material": "amorphous SiO₂/largely crystalline HfO₂ with an oxide layer of 75% Sc and 25% V", "family": "dipole layers between amorphous silica and largely crystalline hafnia", "design": {"dopant": "V", "codopant": "Sc", "share": 75}, "added_cations_1e14_per_cm2": {"Sc": 5.44, "V": 1.81}, "method": "Learned potentials made this structure. NEP89 quenched the two films, and PET-MAD relaxed them, and then, with every mass set to 25 u, melted the middle of the stack at 5000 K, held it at 3200 K for 4.5 ps, cooled it to 1400 K in 9 ps and then to 100 K, and relaxed it. r²SCAN at 500 eV (PAW, Γ point, dipole correction) then relaxed it for up to 12 steps, towards 0.12 eV/Å. Atoms tagged 0 stayed where the potentials put them, and those tagged 2 moved as one body. The undoped stacks' and crystalline oxides' values were calculated beforehand in the DFT code, with the same PAW files. A threshold shift is the vacuum step of a blank, which is the same stack with a layer of HfO₂, less this stack's.", "check_against_measurements": "This method missed its check: for six elements, differences between mean shifts were 0.32 V off, where 0.25 was allowed and predicting no change gives 0.44. That supports a large change's direction, and not its size. The other quantities are unchecked. Measured with Sc alone, in other stacks: −0.05 V for a whole film of its oxide, with fixed charge taken out (Adachi et al., ECS Transactions 11(4), 157, 2007). No measured shift was compared for V.", "limits": "There is no silicon channel, gate metal or fixed charge, and the layer was put at the interface by hand. The potentials have no explicit long-range electrostatics. PET-MAD's energies favour large dipoles more than r²SCAN's do, so it probably exaggerates differences between layers. The slab's free faces can set its gap. The melt's height is fixed by an assumed volume for each oxide, which the added thickness mostly repeats.", "note": "This is one small glass. Its step scatters from glass to glass by 0.6 to 1.2 V, depending on the layer, so only the mean of many is a prediction. A state's shares are as the DFT code divides it among the atoms, and another division would give other shares.", "zero_of_the_shifts": "The blank only adds HfO₂ to HfO₂, which should shift nothing, yet its vacuum step lies 0.26 ± 0.05 V from that of the stack with no layer, for an unknown cause. So the zero of these shifts is unsure by about that much, and those from the blank were mostly more negative than the measured ones. This layer's mean shift is negative from the blank and positive from the stack with no layer, so the calculation doesn't show which way it moves a threshold.", "threshold_shift_of_all_cells_V": {"mean": -0.195, "standard_error": 0.083, "cells": 126, "mean_from_the_stack_with_no_layer": 0.074}, "r2SCAN": {"vacuum_step_hafnia_less_silica_eV": 1.159, "slab_gap_eV": 1.809, "highest_filled_state_shares": {"O": 0.95, "Si": 0.0, "Hf": 0.04, "Sc": 0.0, "V": 0.0}, "lowest_empty_state_shares": {"O": 0.25, "Si": 0.01, "Hf": 0.02, "Sc": 0.0, "V": 0.72}, "threshold_shift_V": -2.799, "largest_force_left_eV_per_angstrom": 0.105, "dopants": {"Sc": {"effective_coordination_number": 4.51, "oxygen_bond_angstrom": 2.055, "share_of_its_oxygens_on_Si": 0.3, "share_of_its_oxygens_on_Hf": 0.65}, "V": {"effective_coordination_number": 4.08, "oxygen_bond_angstrom": 1.727, "share_of_its_oxygens_on_Si": 0.38, "share_of_its_oxygens_on_Hf": 0.25}}, "Si_O_Si_bridges": 40, "oxygens_on_one_Si": 15, "O_O_bonds": 0}, "HSE06_on_that_structure": {"vacuum_step_hafnia_less_silica_eV": 1.143, "slab_gap_eV": 3.007}, "structure_from_the_learned_potentials": {"cell_angstrom": [10.5, 10.5, 29.0], "elements": "O O Si O Si O Si O O O O Si O Si O O Si O O O O O O Si O O O O Si O O O Si Si Si O O Si O O Si O Si O O Si Si O O Si O Si Si O Si Si O O O O O O O O O O O Si O O Si Si O O Hf Hf O O O Hf Hf O O O O Hf Hf O Hf O Hf Hf O O O O O O O Hf Hf O O O O O O O O O Hf Hf O O O Hf Hf O O Hf O Hf O O O O Hf O Hf Hf O Hf Hf O O O O O Hf O Hf O O O O O O Sc O O V Sc O V O Sc O Sc Sc Sc O O O O O O", "tags": "0000110011101101010100000011000010000101101100111010111101000110010010101112212211121221222121112122111121111221121212222122211122211222121212211111111111111111111111", "positions_angstrom": [[2.664, 7.051, 7.522], [5.564, 3.476, 7.994], [6.219, 0.589, 7.023], [2.446, 10.055, 8.933], [6.596, 2.041, 12.321], [6.015, 9.574, 9.636], [6.163, 3.412, 6.493], [1.375, 8.033, 5.489], [7.126, 7.974, 15.564], [6.648, 6.918, 10.027], [1.789, 9.981, 13.576], [8.824, 4.387, 7.311], [7.508, 3.424, 12.262], [8.328, 10.071, 12.277], [7.292, 1.156, 8.136], [0.23, 5.537, 11.15], [5.41, 6.345, 6.0], [4.114, 7.486, 9.621], [6.736, 7.254, 5.69], [0.272, 7.959, 12.211], [0.376, 8.959, 7.741], [8.032, 5.595, 7.991], [9.531, 3.603, 8.551], [0.558, 3.048, 8.573], [3.46, 4.846, 8.572], [6.916, 9.828, 6.289], [5.421, 2.415, 13.357], [8.227, 10.328, 10.629], [0.179, 8.973, 6.142], [4.008, 6.889, 5.306], [3.392, 2.081, 8.594], [5.607, 4.732, 5.676], [2.554, 3.044, 11.169], [7.649, 8.38, 6.481], [3.836, 6.4, 8.449], [9.908, 4.815, 6.17], [5.872, 1.86, 6.026], [0.399, 9.194, 13.348], [5.21, 6.528, 7.598], [1.321, 7.73, 9.912], [4.547, 2.619, 14.77], [7.77, 8.082, 8.091], [5.54, 8.125, 10.243], [9.26, 7.191, 9.956], [9.162, 8.438, 5.843], [3.307, 0.58, 7.971], [7.956, 6.842, 9.07], [1.318, 5.862, 13.995], [2.342, 4.476, 11.977], [0.934, 4.253, 6.065], [4.054, 3.345, 10.484], [4.21, 3.451, 8.857], [6.975, 0.426, 9.753], [7.868, 8.618, 12.906], [1.585, 8.722, 8.744], [6.307, 9.358, 15.922], [0.987, 2.714, 5.443], [6.317, 1.573, 10.742], [1.383, 4.032, 7.594], [1.86, 5.415, 5.432], [4.829, 0.07, 7.719], [1.319, 2.998, 10.003], [2.412, 1.89, 12.234], [2.594, 0.757, 6.516], [7.766, 3.491, 6.512], [0.443, 3.313, 13.31], [0.278, 0.039, 5.636], [2.464, 6.873, 5.902], [7.181, 0.168, 16.269], [0.528, 1.597, 7.825], [0.094, 7.09, 10.871], [1.073, 1.298, 6.295], [10.197, 1.042, 14.885], [5.545, 3.012, 16.011], [3.104, 5.83, 14.85], [2.422, 8.698, 23.274], [0.952, 8.701, 21.88], [2.503, 0.053, 19.219], [8.922, 8.709, 21.673], [2.424, 1.696, 23.273], [7.316, 6.419, 17.12], [10.238, 0.101, 20.021], [2.606, 7.743, 18.347], [1.276, 10.449, 23.694], [4.966, 10.464, 20.008], [2.423, 5.194, 23.271], [10.34, 3.447, 22.158], [1.653, 2.386, 18.961], [7.676, 5.199, 23.258], [3.721, 6.946, 23.644], [5.086, 6.948, 22.168], [3.502, 1.874, 19.603], [3.72, 10.447, 23.649], [0.012, 9.141, 17.891], [8.051, 7.342, 18.645], [5.326, 9.358, 14.605], [8.923, 1.698, 21.676], [3.484, 3.85, 14.683], [0.955, 5.196, 21.875], [5.084, 10.448, 22.171], [1.621, 3.837, 17.513], [7.452, 0.788, 12.952], [5.454, 9.149, 17.298], [10.164, 6.968, 20.064], [3.668, 8.702, 21.688], [1.464, 2.279, 16.348], [2.357, 5.666, 16.763], [3.504, 4.101, 18.415], [8.208, 3.458, 14.923], [6.198, 8.699, 21.875], [5.087, 3.447, 22.168], [8.855, 1.592, 19.537], [5.111, 3.207, 20.028], [6.2, 1.696, 21.881], [7.489, 4.728, 18.311], [10.341, 6.948, 22.157], [6.134, 0.274, 18.373], [8.973, 6.951, 23.626], [6.53, 10.446, 23.693], [7.675, 8.699, 23.26], [8.926, 5.2, 21.673], [5.972, 7.707, 13.502], [1.276, 3.448, 23.695], [8.971, 10.451, 23.636], [3.672, 1.695, 21.687], [0.06, 4.873, 18.102], [9.318, 8.756, 19.445], [2.032, 9.99, 16.495], [7.678, 1.697, 23.264], [10.338, 10.451, 22.161], [3.72, 3.444, 23.644], [3.808, 6.122, 18.371], [5.692, 3.493, 18.002], [6.2, 5.199, 21.874], [6.531, 3.452, 23.689], [1.278, 6.945, 23.689], [9.652, 3.394, 20.064], [8.971, 3.45, 23.629], [9.195, 5.247, 19.421], [3.672, 5.194, 21.688], [1.055, 0.598, 17.845], [0.954, 1.699, 21.879], [6.532, 6.95, 23.688], [4.681, 7.077, 19.882], [3.624, 1.271, 14.869], [4.638, 1.622, 17.976], [7.147, 2.077, 18.471], [3.257, 9.756, 14.951], [7.057, 5.906, 13.918], [8.934, 6.171, 16.083], [0.816, 4.816, 12.742], [8.758, 1.591, 15.858], [9.879, 10.249, 12.641], [7.995, 4.46, 13.616], [9.395, 5.397, 13.294], [1.506, 1.689, 14.18], [10.446, 8.434, 14.724], [8.96, 7.14, 14.442], [1.392, 8.065, 16.728], [3.587, 8.897, 19.672], [9.682, 1.492, 17.708], [2.872, 7.821, 15.369], [5.288, 8.35, 11.79], [7.797, 10.193, 19.34], [5.341, 5.726, 17.174], [4.521, 6.485, 13.699]]}, "structure_after_r2SCAN": {"cell_angstrom": [10.5, 10.5, 29.0], "elements": "O O Si O Si O Si O O O O Si O Si O O Si O O O O O O Si O O O O Si O O O Si Si Si O O Si O O Si O Si O O Si Si O O Si O Si Si O Si Si O O O O O O O O O O O Si O O Si Si O O Hf Hf O O O Hf Hf O O O O Hf Hf O Hf O Hf Hf O O O O O O O Hf Hf O O O O O O O O O Hf Hf O O O Hf Hf O O Hf O Hf O O O O Hf O Hf Hf O Hf Hf O O O O O Hf O Hf O O O O O O Sc O O V Sc O V O Sc O Sc Sc Sc O O O O O O", "tags": "0000110011101101010100000011000010000101101100111010111101000110010010101112212211121221222121112122111121111221121212222122211122211222121212211111111111111111111111", "positions_angstrom": [[2.664, 7.051, 7.522], [5.564, 3.476, 7.994], [6.219, 0.589, 7.023], [2.446, 10.055, 8.933], [6.628, 1.887, 12.147], [6.002, 9.495, 9.52], [6.163, 3.412, 6.493], [1.375, 8.033, 5.489], [7.14, 7.811, 15.301], [6.608, 6.882, 10.003], [1.829, 9.865, 13.293], [8.824, 4.387, 7.311], [7.506, 3.279, 12.008], [8.372, 9.923, 12.062], [7.292, 1.156, 8.136], [0.39, 5.445, 10.896], [5.41, 6.345, 6.0], [4.08, 7.477, 9.615], [6.736, 7.254, 5.69], [0.216, 7.701, 12.285], [0.376, 8.959, 7.741], [8.032, 5.595, 7.991], [9.531, 3.603, 8.551], [0.558, 3.048, 8.573], [3.46, 4.846, 8.572], [6.916, 9.828, 6.289], [5.43, 2.243, 13.114], [8.246, 10.217, 10.43], [0.179, 8.973, 6.142], [4.008, 6.889, 5.306], [3.392, 2.081, 8.594], [5.607, 4.732, 5.676], [2.606, 3.05, 11.14], [7.649, 8.38, 6.481], [3.836, 6.4, 8.449], [9.908, 4.815, 6.17], [5.872, 1.86, 6.026], [0.397, 9.147, 13.247], [5.21, 6.528, 7.598], [1.266, 7.8, 9.964], [4.586, 2.457, 14.529], [7.77, 8.082, 8.091], [5.51, 8.107, 10.214], [9.229, 7.14, 9.97], [9.162, 8.438, 5.843], [3.307, 0.58, 7.971], [7.934, 6.833, 9.073], [1.077, 5.539, 13.999], [2.374, 4.456, 11.985], [0.934, 4.253, 6.065], [4.105, 3.378, 10.469], [4.21, 3.451, 8.857], [6.969, 0.331, 9.65], [7.909, 8.47, 12.665], [1.535, 8.771, 8.799], [6.351, 9.2, 15.691], [0.987, 2.714, 5.443], [6.262, 1.434, 10.608], [1.383, 4.032, 7.594], [1.86, 5.415, 5.432], [4.829, 0.07, 7.719], [1.355, 3.004, 9.974], [2.51, 1.801, 12.077], [2.594, 0.757, 6.516], [7.766, 3.491, 6.512], [0.36, 3.103, 12.956], [0.278, 0.039, 5.636], [2.464, 6.873, 5.902], [7.278, -0.006, 15.95], [0.528, 1.597, 7.825], [0.086, 6.992, 10.844], [1.073, 1.298, 6.295], [10.286, 0.772, 14.511], [5.662, 2.935, 15.653], [3.055, 5.628, 14.47], [2.672, 8.71, 22.828], [1.202, 8.713, 21.434], [2.746, -0.011, 18.844], [9.173, 8.721, 21.227], [2.674, 1.708, 22.827], [7.421, 6.303, 16.836], [10.476, 0.084, 19.551], [2.807, 7.524, 18.08], [1.527, 10.461, 23.248], [5.202, 10.448, 19.617], [2.673, 5.206, 22.825], [10.59, 3.459, 21.712], [1.723, 2.221, 18.529], [7.927, 5.212, 22.812], [3.971, 6.959, 23.197], [5.336, 6.96, 21.722], [3.635, 1.87, 19.18], [3.97, 10.459, 23.202], [0.174, 9.006, 17.532], [8.221, 7.288, 18.275], [5.356, 9.186, 14.4], [9.173, 1.71, 21.23], [3.496, 3.654, 14.39], [1.205, 5.209, 21.429], [5.334, 10.46, 21.724], [1.734, 3.717, 17.133], [7.538, 0.659, 12.758], [5.541, 9.058, 17.095], [10.394, 6.972, 19.631], [3.919, 8.714, 21.241], [1.523, 2.194, 15.922], [2.709, 5.47, 16.436], [3.472, 3.892, 18.25], [8.355, 3.286, 14.622], [6.449, 8.711, 21.428], [5.337, 3.459, 21.721], [9.089, 1.588, 19.112], [5.374, 3.266, 19.583], [6.451, 1.708, 21.435], [7.782, 4.628, 17.936], [10.592, 6.96, 21.71], [6.347, 0.251, 18.019], [9.224, 6.964, 23.18], [6.78, 10.458, 23.246], [7.926, 8.712, 22.813], [9.177, 5.212, 21.226], [6.026, 7.528, 13.345], [1.526, 3.46, 23.248], [9.222, 10.463, 23.19], [3.923, 1.707, 21.241], [0.31, 4.956, 17.671], [9.459, 8.715, 19.077], [2.228, 9.78, 16.233], [7.928, 1.709, 22.817], [10.588, 10.463, 21.714], [3.971, 3.456, 23.197], [3.936, 5.886, 18.315], [5.954, 3.426, 17.645], [6.451, 5.212, 21.427], [6.782, 3.464, 23.242], [1.529, 6.958, 23.243], [9.921, 3.386, 19.603], [9.221, 3.462, 23.183], [9.438, 5.239, 19.017], [3.923, 5.206, 21.241], [1.203, 0.408, 17.545], [1.205, 1.711, 21.432], [6.782, 6.962, 23.241], [4.983, 7.057, 19.523], [3.713, 1.086, 14.653], [4.847, 1.591, 17.629], [7.41, 2.021, 17.988], [3.312, 9.572, 14.617], [7.096, 5.717, 13.684], [8.983, 6.009, 15.71], [0.706, 4.654, 12.582], [8.872, 1.386, 15.516], [9.95, 10.06, 12.281], [8.014, 4.294, 13.357], [9.349, 5.264, 12.843], [1.579, 1.546, 13.951], [10.412, 8.44, 14.626], [9.137, 6.996, 14.108], [1.549, 7.867, 16.497], [3.904, 8.846, 19.2], [9.856, 1.353, 17.276], [2.767, 7.631, 14.906], [5.256, 8.384, 11.738], [7.995, 10.202, 19.007], [5.498, 5.514, 17.101], [4.597, 6.288, 13.467]]}, "run_times": ["melt and quench of 2 cells with the learned potential PET-MAD, 64 runs (166 atoms): 2,687 to 6,491 s each on 4 vCPUs (AMD EPYC, Intel Xeon).", "r²SCAN relaxation, 128 runs (166 atoms): 112 to 1,077 s each on 16 vCPUs (AMD EPYC, Intel Xeon).", "HSE06 single point, 4 runs (166 atoms): 555 to 1,062 s each on 16 vCPUs (AMD EPYC, Intel Xeon)."]}